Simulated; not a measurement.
{"formula": "Ca3N2", "space_group": "R-3c", "property": "point defect", "of": {"defect": "Ca vacancy"}, "method": {"name": "HSE06 supercell at one k-point, with the atoms held where r²SCAN left them after a search in PBEsol, and corrected for its size", "program": "VASP 6.6.1, with our DFT code for the band gap and the permittivities, and pydefect 0.10.1 for the correction"}, "notes": ["Charges from +4 to −2 were calculated, in a supercell of 60 atoms whose images lie 10.9 Å apart. There, at one mean-value k-point, away from Γ, VASP relaxed 44 defect structures with PBEsol, and then, with r²SCAN, the best at each charge that the defect held. A relaxation stops, often at its first step in the second functional, once it is predicted to gain under 4 meV more in the first or 8 meV in the second, and that gain is counted. One that runs out of steps may have up to 50 meV left. The size correction (after Kumagai and Oba) uses a static permittivity of 13 to 20 by axis.", "Only the nearest neighbours are listed, so longer bonds may be left out.", "The remaining notes are on the crystal's structure and ground state.", "A real form can lie above another if it is made at high pressure or temperature. DFT can also misrank two forms, as r²SCAN puts rutile above anatase, and hcp Co above bcc.", "The gap in r²SCAN is typically 20 to 30% too narrow, by our tests."], "caution": "Some of these results are doubtful; see the notes after them.", "structure": {"cell": {"a": 6.162, "c": 16.507}, "sites": [["Ca", "18e", 0.2991, 0, 0.25], ["N", "12c", 0, 0, 0.1461]], "relaxed_in": "r²SCAN", "starting_structure": "a calculated one from the Materials Project"}, "values": {"host_band_gap_eV": 1.72, "stable_charges": null, "transition_levels": [{"charges": "+4/+3", "above_valence_band_eV": 0.1, "below_conduction_band_eV": 1.62}, {"charges": "+3/+1", "above_valence_band_eV": null, "below_conduction_band_eV": null}, {"charges": "+1/-2", "above_valence_band_eV": null, "below_conduction_band_eV": null}]}, "ground_state": {"method": "r²SCAN", "program": "our DFT code", "energy_above_hull_meV_per_atom": 17, "magnetic_order": "none"}, "notes_on_the_results": {"notes": ["VASP then ran HSE06 on seven of the defect's structures and on the perfect cell, with the atoms held. Those are the states that were stable in r²SCAN or might become so, and the hybrid hasn't tested any other charge. The valence-band top is the perfect cell's highest level, moved by r²SCAN's step from its k-point to the true top, and the gap of 1.7 eV is HSE06's by our DFT code.", "The study in r²SCAN has these doubts. The closed shell at a charge of +2 came out unstable beside a stable open one, from whose structure it wasn't started. So a lower form or spin of it may have been missed, and its energy and levels aren't settled. The closed shell at a charge of 0 came out unstable beside a stable open one, from whose structure it wasn't started. So a lower form or spin of it may have been missed, and its energy and levels aren't settled. That charge may be the lowest in mid-gap, so the energy there isn't settled. The hybrid ran only on its structures, so a level beside a charge of +2 and 0 isn't settled here either.", "As the Fermi level rises through the gap, the defect's charge seems to go from +4 to +3, then +1, then −2. (+4/+3) lies 0.10 eV above the valence-band top and 1.62 eV below the conduction-band bottom. (+3/+1) isn't settled, and came out 0.35 eV above the valence-band top and 1.36 eV below the conduction-band bottom. It takes more than one electron at once (negative U), and there the charge +2 lies 0.19 eV higher. (+1/−2) isn't settled: at a charge of 0, a further electron may well be held like the one before it, but this method can't show by how much. Whatever that state's energy, the charges +1 and −1 cross 1.50 eV above the valence-band top and 0.21 eV below the conduction-band bottom, so the donor level is at least that deep. The charge of −2 may not be stable at all, since the state at a charge of 0 may lie lower.", "Counting from the valence-band top, the study from r²SCAN's energies, in the same gap, has (+3/+1) at 0.47 eV; (+1/−2) at 1.05 eV. Not all of that study's levels are settled.", "At a charge of −2, its 4 nearest N (at first 2.40 to 2.52 Å away) move about 0.3 Å outwards. At a charge of +1, with one unpaired electron and 77% of the atoms' spin on two N, one N atom nearby moves 2.6 Å, into the empty site, and then has 1 N at 1.29 Å. At a charge of +3, with one unpaired electron and 78% of the atoms' spin on three N, one N atom nearby moves 2.5 Å, into the empty site, and then has 1 N at 1.24 Å. At a charge of +4, one N atom nearby moves 2.1 Å, into the empty site, and then has 2 N at 1.33 Å, while one other N atom moves 1.2 Å towards the site.", "At a charge of +2, HSE06 leaves a force of 1.9 eV/Å, net of any in the perfect cell, on an atom of a localised state that misses being stable by 0.19 eV, so that state might gain up to some tenths of an eV by relaxing.", "At a charge of 0 or above, the vacancy's holes can bond the anions around it in many ways. So further starting structures brought those anions together, or moved one towards the empty site. The most promising new structures, if any, were also relaxed in r²SCAN, and count where it finds them clearly lower. A still lower one isn't ruled out. That near the valence-band top, and at so high a charge, (+4/+3) may not lie in the gap at all, given the error of the correction for the cell's size.", "These further numbers aren't settled. By HSE06's own states, at +4, +3, +2, +1, 0, −1 and −2, (+1/−2) lies 0.57 eV below the conduction-band bottom, and (+1/0) lies 0.02 eV inside the conduction band.", "The remaining notes are on the crystal's structure and ground state.", "The crystal lies 17 meV per atom above another structure of this formula, one from the Materials Project in space group Ia-3."], "on_the_method": {"known_error": "This sort of defect wasn't checked systematically, but donors' levels deeper than 0.1 eV were 0.3 eV from measured ones on average, and anion vacancies' 0.5 eV."}}, "run_times": {"this_property": ["Our DFT code, r²SCAN single point (10 atoms, 4×4×4 k-mesh): 5 s on 4 vCPUs (Intel Xeon 6975P-C).", "Our DFT code, HSE06 single point with band energies (10 atoms, 108 k-points, bands at 1 k-point): 48 s on 16 vCPUs (Intel Xeon).", "Our DFT code, r²SCAN single point with band energies (10 atoms, 100 k-points, bands at 4 k-points): 6 s on 4 vCPUs (Intel Xeon).", "Our DFT code, r²SCAN DFPT Γ-point phonons, permittivity and Born charges with their ground state (10 atoms, 5×5×5 k-mesh, further k-points of its own for the field's response): 27 s on 16 vCPUs (AMD EPYC).", "pydefect, finite-size charge corrections, 55 runs: 2 to 4 s each on 4 vCPUs, summing to 2.3 min.", "Its runs, timed or not, include those on the perfect crystal, and the semilocal search for the defect's structures."]}}